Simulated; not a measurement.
{"formula": "BaAgAuZn", "space_group": "R3m", "property": "optical response and colour of a metal", "method": {"name": "r²SCAN", "program": "dft", "known_error": "In our tests on 21 metals, its reflectance near 633 nm missed the measured one by 4 percentage points in the median, but by 19 to 28 in copper, TiN and AuAl₂, and in an earlier test by 38 in VN."}, "notes": ["The spectrum is that of independent particles, without local fields or spin–orbit coupling. The free electrons' damping isn't calculated, but taken as 0.1 eV. The transitions between bands are smeared by 0.1 eV, and their lifetimes, which would smooth peaks and dips, are left out.", "A reflectance is a flat surface's at normal incidence, and the colour is that of its mirror reflection in daylight. They and ε are means over polarisations. The film is free-standing and has that mean ε, and the sunlight is AM1.5G. The sphere is far smaller than the wavelength, and a value for a range is a mean over photon energy.", "r²SCAN puts the filled d bands of Ag and Au too high, so any transitions from them begin too low, in a true metal by some tenths of an eV.", "The lowest plasmon is taken as the first energy at which ε₁ rises through zero with an ε₂ under 2, or under 5 if that zero is sharp. The strongest peak of energy loss can lie far higher."], "structure": {"cell": {"a": 4.607, "c": 16.858}, "sites": [["Ba", "3a", 0, 0, 0], ["Ag", "3a", 0, 0, 0.1976], ["Au", "3a", 0, 0, 0.7993], ["Zn", "3a", 0, 0, 0.4945]], "relaxed_in": "r²SCAN", "starting_structure": "a calculated one from the Alexandria database"}, "values": {"unscreened_plasma_energy_of_free_electrons_eV": 4.97, "least_unscreened_plasma_energy_over_polarisations_eV": 3.13, "polarisation_of_plasmon_and_onset": "across c", "lowest_plasmon_eV": 7.38, "interband_onset_eV": null, "reflectance_percent": {"450 nm": 57, "550 nm": 64, "633 nm": 66, "650 nm": 66}, "permittivity_at_633_nm": {"ε1": -10, "ε2": 9.7}, "interband_ε2": {"0.5 eV": 55, "0.75 eV": 47, "1 eV": 29, "1.25 eV": 17, "1.5 eV": 17, "2 eV": 9.0, "3 eV": 4.0, "5 eV": 4.2}, "plasmonic_quality_−ε1/ε2_at_633_nm": 1.1, "colour_CIELAB": {"L*": 84, "a*": -2, "b*": 7, "C*": 7}, "sunlight_absorbed_by_an_opaque_piece_percent": 34, "daylight_through_a_10_nm_film_percent": 45, "width_of_hyperbolic_range_eV": 0.0, "absorption_of_a_small_sphere_in_water_um2_per_um3": {"400 to 700 nm": 35, "700 to 1350 nm": 5.7}, "mean_interband_ε2_from_800_to_2500_nm": 32}, "ground_state": {"method": "r²SCAN", "program": "dft", "energy_above_hull_meV_per_atom": 48, "magnetic_order": "none"}, "notes_on_the_results": {"notes": ["The free electrons' plasma energy is 4.97 eV (5.7 across c and 3.1 along c). The plasmon is given for light polarised across c, where the crystal conducts best. That polarisation's ε₁ first rises through zero at 3.76 eV, but with an ε₂ of 3.6 that is too damped to count as a plasmon. With such a loss a zero counts only if its width is under a fifth of its energy, and this one's width is 1.35 eV. The lowest zero that is sharp, or has little loss, is the plasmon at 7.38 eV. By axis, the lowest plasmons are: 7.38 eV (a zero at 3.76 eV is too damped) across c and none under 8 eV (a zero at 2.49 eV is too damped) along c.", "Up to 8 eV, the mean ε₂ of the transitions between bands has local peaks of 58 at 0.6 eV and 5.1 at 4.0 eV. For light polarised across c, the ε₂ of the transitions between bands is already over 1 at 0.3 eV, the lowest energy that is looked at, so no onset is given. A clear window, in which it stays under 1 just above the plasmon, is looked for only where the plasmon lies under 5 eV.", "At 633 nm, by axis, ε is −15 + 9.9i across c and −1.1 + 9.2i along c. Depending on the polarisation, it reflects 77% across c and 44% along c, a contrast of 33 points.", "Between 0.5 and 5 eV, a small sphere of it in water absorbs with its most prominent peak at 3.24 eV, where its cross-section for each volume is 81 μm² per μm³ and ε is −2.6 + 3.0i for the polarisation that absorbs most. The sphere's plasmon needs ε₁ near −3.5 and a small ε₂.", "From 4.10 eV to 5.83 eV, ε₁ is negative for one polarisation and positive for another, and that is the widest of several such stretches. But to count as hyperbolic it has to be larger in size than ε₂ in both, and no such range is 0.05 eV wide. Within that stretch it comes nearest at 5.35 eV, where ε is −1.1 + 3.8i across c and 1.8 + 6.2i along c."]}, "run_times": {"this_property": ["r²SCAN single point with independent-particle optics (4 atoms, 675 k-points, 66 bands, k·p interpolation between the k-points): 54 s on 4 vCPUs (AMD EPYC)."]}}